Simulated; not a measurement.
{"material": "amorphous Hf₅₅Al₄₅ oxynitride with 50% N", "nominal_atomic_percent": {"Al": 18.6, "Hf": 22.73, "N": 29.34, "O": 29.34}, "how_its_cells_were_made": "The learned potential PET-MAD-S 1.6 cooled 6 melts of about 100 atoms (starting temperature 4200 to 4400 K) at 92 to 97 K/ps, with its pressure corrected to DFT's, to 45% of their starting temperature, and then to 300 K in a few ps. VASP, in r²SCAN+rVV10 without spin, then relaxed each glass's atoms and volume at 0 K. Springs kept the hot anions from pairing. So fast a quench leaves more disorder than a real glass has, and the composition may really crystallise or unmix.", "cell": "Number 6 of 6. One cell's values scatter about the glass's.", "atoms_in_the_cell": {"Al": 19, "Hf": 22, "N": 29, "O": 29}, "structure": {"method": "A learned potential's quench, last relaxed in r²SCAN+rVV10 by our DFT code.", "cubic_cell_side_angstrom": 10.634, "positions_angstrom": {"Al": [[8.79, 0.65, 4.1], [7.06, 5.27, 0.68], [4.68, 3.77, 2.71], [1.35, 8.44, 10.43], [1.94, 10.51, 1.35], [5.92, 3.2, 8.77], [0.64, 5.35, 10.26], [2.21, 4.06, 4.75], [0.28, 2.06, 2.84], [5.84, 0.69, 3.79], [7.83, 5.48, 5.31], [0.83, 7.86, 7.9], [6.4, 9.25, 0.95], [5.73, 6.64, 2.88], [2.19, 2.81, 0.37], [4.35, 0.86, 6.65], [8.24, 0.47, 1.58], [9.03, 4.56, 8.08], [9.58, 3.31, 0.55]], "Hf": [[8.2, 7.82, 9.72], [0.68, 2.02, 6.37], [2.63, 0.76, 4.25], [2.21, 0.3, 8.66], [2.99, 7.57, 5.53], [0.22, 9.41, 4.02], [7.87, 2.16, 6.59], [9.28, 9.68, 6.77], [3.97, 8.93, 2.9], [7.72, 3.48, 3.15], [6.16, 7.97, 5.32], [4.12, 5.01, 0.27], [0.05, 6.4, 5.41], [5.19, 3.35, 5.77], [2.78, 4.99, 7.95], [6.32, 0.26, 8.95], [9.59, 0.15, 9.68], [8.95, 6.42, 2.52], [4.77, 1.26, 0.97], [6.09, 6.0, 8.31], [4.33, 8.47, 8.87], [1.61, 6.77, 2.43]], "N": [[7.3, 6.82, 3.92], [0.95, 0.36, 2.82], [7.12, 3.73, 5.24], [2.16, 8.91, 8.79], [2.2, 4.36, 9.86], [7.91, 9.88, 10.54], [4.38, 7.16, 4.13], [6.33, 8.01, 8.94], [5.98, 4.73, 9.96], [3.76, 3.16, 1.25], [2.21, 8.54, 1.44], [1.72, 6.51, 6.95], [2.39, 9.22, 4.47], [10.03, 0.48, 5.44], [2.62, 1.05, 10.56], [4.67, 4.33, 7.54], [6.46, 0.18, 2.01], [7.82, 7.06, 0.9], [2.48, 1.01, 6.7], [5.75, 5.06, 2.02], [0.06, 8.35, 6.11], [9.03, 1.99, 2.88], [4.5, 1.46, 4.93], [5.93, 1.84, 10.01], [1.29, 2.56, 4.31], [8.48, 4.42, 1.47], [10.5, 7.44, 3.51], [3.61, 0.26, 2.48], [5.86, 1.83, 7.26]], "O": [[10.0, 4.25, 9.65], [7.62, 9.01, 6.16], [0.46, 9.97, 0.1], [9.01, 9.96, 2.96], [5.4, 8.01, 1.76], [4.44, 10.39, 8.05], [5.07, 9.85, 10.44], [3.97, 6.45, 9.17], [9.25, 5.6, 6.54], [8.17, 6.03, 8.79], [5.9, 2.48, 2.89], [9.06, 1.63, 0.27], [8.24, 0.54, 8.01], [9.77, 8.85, 8.61], [9.18, 5.0, 4.05], [0.6, 2.95, 1.26], [9.7, 3.07, 7.05], [0.58, 7.0, 9.59], [7.3, 0.99, 4.9], [0.3, 0.82, 8.24], [6.58, 6.21, 6.38], [1.9, 3.82, 6.52], [3.19, 5.92, 1.72], [1.76, 5.75, 4.35], [3.93, 4.09, 4.29], [4.48, 8.01, 6.81], [0.29, 5.88, 1.3], [7.51, 3.63, 8.05], [5.47, 9.6, 4.27]]}}, "density": {"method": "The volume that VASP's r²SCAN+rVV10 gave after the learned potential's quench.", "known_error": "It was 4% from the measured density (root mean square) in 45 oxide glasses and dense films.", "g_per_cm3": 7.33}, "thermal_conductivity": {"method": "Calculated by the harmonic theory of Allen and Feldman, in r²SCAN+rVV10 without spin, by our plane-wave PAW DFT code. That relaxed the cell's atoms again at its volume, to 0.003 eV/Å, and found its force constants by perturbation theory, at 500 eV and Γ. They were interpolated to 4×4×4 wavevectors, with the long-ranged forces of the Born charges. A mode's diffusivity sums its couplings to the others by the heat flux, and we gave that sum's delta function a Gaussian's standard deviation of 1.4 meV, which is four spacings of the lower half of the modes. The modes have Bose–Einstein statistics, and the structure is frozen at every temperature. Anharmonicity, the long free paths of sound waves, any electrons' heat and a film's interfaces are left out.", "known_error": "It usually reads low, and it failed its check on films. For about 55 bulk oxide glasses at room temperature, it gave a median 0.8 of the measured value, and 0.65 to 1.1 for eight in ten. About a quarter of those were measured as diffusivities, which we multiplied by our own heat capacities. For 19 oxide and nitride films the median was 0.8 too, but that range was 0.5 to 1.6, and it predicted the changes between one laboratory's films no better than assuming none. In–Zn and In–Ga–Zn oxides read 0.45 to 0.75, and no oxide of Hf or Zr could be checked. Other temperatures are nearly unchecked, and the cold values can be much lower still, as Si₃N₄'s was at 100 K.", "at_300_k_w_per_m_k": 0.812, "along_x_y_and_z_at_300_k_w_per_m_k": [0.819, 0.816, 0.801], "by_temperature_w_per_m_k": {"100 K": 0.356, "150 K": 0.512, "200 K": 0.639, "250 K": 0.738, "300 K": 0.812, "400 K": 0.909, "500 K": 0.965, "600 K": 1.0}}, "dielectric_response": {"method": "Perturbation theory in r²SCAN+rVV10 by our DFT code, on a shifted 2×2×2 mesh, with the ions' part from the harmonic modes at Γ. One soft mode can dominate that part in a cell.", "known_error": "These weren't themselves checked against measurements. In 356 oxide cells both constants were a median 2% above those of a method in VASP, whose static constant erred by about 25% against measured oxides. That one was 1.6 to 1.8 times too high for five of nine films with much La or Zr, and only 0.4 to 0.6 of the four highest measured constants, those of Nb₂O₅, SrTa₂O₆, LaLuO₃ and a bismuth borate.", "electronic_dielectric_constant": 4.96, "static_dielectric_constant": 17.5, "mean_born_charges_e": {"Al": 2.85, "Hf": 4.62, "N": -2.92, "O": -2.46}}, "run_times": ["r²SCAN+rVV10 relaxation, perturbation theory with a field and Allen–Feldman sums in our DFT code (99 atoms): 674 s on 16 vCPUs (AMD EPYC)."]}